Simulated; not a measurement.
{"formula": "Tb4PtGa12", "space_group": "Im-3m", "property": "surface energy and work function", "of": {"face": "(1 1 0)", "terminations": ["half a plane of Ga, with 2 Ga at 0.29 Å and Tb2Ga2 at 1.51 Å beneath it as cut", "half a plane of Ga, with Tb2PtGa2 at 1.51 Å beneath it as cut"]}, "method": {"name": "r²SCAN on a slab", "program": "our DFT code", "known_error": "In our r²SCAN tests, work functions were 0.2 eV too low on average and up to 0.7 (37 faces of 16 crystals), and five elements' mean surface energies within 21% of measurement; compounds' are untested."}, "notes": ["The surface stress is rough: in our test on one face of a metal, it went from 0.8 to 1.9 N/m with the mesh and the thickness.", "The cut leaves half of one plane on each side, and a face that ends in a whole plane can have very different values.", "The cut breaks 23.1 Tb–Ga (3.03 to 3.06 Å), 13.5 Ga–Ga (2.75 to 3.03 Å) and 3.9 Pt–Ga (2.55 Å) bonds per nm², for the two new faces together.", "The slab's two sides differ, so its energy and stress are their means, and any pair of numbers is in the order of the terminations.", "The slab is bare and stoichiometric. A learned potential (PET-OMat) chose its cut and starting positions, from which r²SCAN relaxed it, with its middle held. A reconstruction may have been missed, and no other thickness was tried.", "The values leave out spin–orbit coupling.", "The remaining notes are on the crystal's structure and ground state.", "Tb is calculated as trivalent, with its 4f electrons held in the core, so their moment and levels are left out. Its PAW file is pslibrary's, regenerated with an added f projector that was set by agreement with VASP.", "The ground state's values with spin–orbit coupling are our DFT code's without it, plus the changes that VASP finds in r²SCAN, since our DFT code can't add it with our PAW files that hold 4f electrons in the core."], "structure": {"cell": {"a": 8.57}, "sites": [["Tb", "8c", 0.25, 0.25, 0.25], ["Pt", "2a", 0, 0, 0], ["Ga", "12d", 0.25, 0, 0.5], ["Ga", "12e", 0.2979, 0, 0]], "relaxed_in": "r²SCAN", "starting_structure": "a calculated one from the Materials Project", "slab": {"atoms": 68, "thickness_A": 12.1, "surface_cell": {"a": 7.42, "b": 14.21, "gamma": 100.0}}}, "values": {"mean_surface_energy_J_per_m2": 1.22, "work_function_eV": [4.23, 3.99], "mean_tensile_surface_stress_averaged_over_directions_N_per_m": 1.0, "outer_atoms_move_out_from_slab_middle_A": [{"Ga": -0.03}, {"Ga": -0.29}]}, "ground_state": {"method": "r²SCAN", "program": "our DFT code", "energy_above_hull_meV_per_atom": 0, "magnetic_order_without_4f_moments": "none"}, "notes_on_the_results": {"notes": ["Another cut of this face gives 1.17 J/m², as the mean of its two sides."]}, "run_times": {"this_property": ["The learned potential PET-OMat, first guess at the structure, which DFT may not use (17 atoms): 7 s on 4 vCPUs (Intel Xeon).", "The learned potential PET-OMat, screening and relaxations of candidate slabs, 4 runs: from 46 s (at most 112 atoms, 1 face) to 2.4 min (at most 112 atoms, 7 faces) on 16 vCPUs, summing to 5.2 min.", "Our DFT code, r²SCAN relaxation in a fixed cell, 5 runs (cell with vacuum): from 45 s (34 atoms, 25 k-points, 6 steps) to 8.2 min (102 atoms, 15 k-points, 8 steps) on 16 vCPUs (AMD EPYC), summing to 15 min.", "Our DFT code, r²SCAN single point, 10 runs: from 42 s (17 atoms, 784 k-points) to 6.7 min (102 atoms, 28 k-points, cell with vacuum) on 16 vCPUs (AMD EPYC), summing to 21 min.", "Together these used 11 vCPU-hours.", "These runs were for 5 cuts of its faces together."]}}